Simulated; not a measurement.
{"formula": "C18H12N2NiO4", "space_group": "C2/m", "property": "band gap", "method": {"name": "HSE06, without phonons or spin–orbit coupling", "program": "dft", "known_error": "In our tests on 44 magnetic insulators of 3d metals, HSE06 missed the measured gap, mostly an edge of absorption, by 0.7 eV on average, and was usually too wide."}, "notes": ["Whether the gap is direct is judged in the zone of the magnetic cell, which is twice as large as the crystal's primitive cell and folds its bands.", "Excitations within a partly filled d shell can absorb light far below this gap.", "The remaining notes are on the crystal's structure and ground state.", "r²SCAN+rVV10 can choose the wrong magnetic order, or give one to a crystal that really has none."], "structure": {"cell": {"a": 15.401, "b": 10.169, "c": 11.12, "beta": 115.2}, "sites": [["N", "4i", 0.1209, 0, 0.3369], ["N", "4i", 0.1565, 0, 0.9926], ["H", "4i", 0.3649, 0, 0.5652], ["H", "4i", 0.4672, 0, 0.2612], ["H", "8j", 0.1334, 0.3765, 0.1736], ["H", "8j", 0.1213, 0.2018, 0.3454], ["H", "8j", 0.142, 0.2126, 0.5778], ["H", "8j", 0.1617, 0.202, 0.9862], ["H", "8j", 0.1598, 0.2126, 0.7649], ["Ni", "4i", 0.1324, 0, 0.1594], ["C", "4g", 0, 0.2166, 0], ["C", "4g", 0, 0.3634, 0], ["C", "4i", 0.1432, 0, 0.6006], ["C", "4i", 0.153, 0, 0.7386], ["C", "4i", 0.3048, 0, 0.3017], ["C", "4i", 0.4062, 0, 0.4032], ["C", "4i", 0.4244, 0, 0.5373], ["C", "4i", 0.4817, 0, 0.3657], ["C", "8j", 0.0754, 0.4319, 0.0985], ["C", "8j", 0.1261, 0.1129, 0.4016], ["C", "8j", 0.1371, 0.1174, 0.5317], ["C", "8j", 0.1591, 0.1125, 0.9318], ["C", "8j", 0.1573, 0.1173, 0.8067], ["O", "8j", 0.0522, 0.1613, 0.1081], ["O", "8j", 0.2378, 0.3916, 0.7382]], "relaxed_in": "r²SCAN+rVV10", "starting_structure": "a measured one from the Crystallography Open Database"}, "values": {"band_gap_eV": 3.35, "gap_type": "direct", "least_direct_gap_eV": 3.35}, "ground_state": {"method": "r²SCAN+rVV10", "program": "dft", "energy_above_hull_meV_per_atom": 198, "band_gap_eV": 1.85, "magnetic_order": "antiferromagnetic"}, "notes_on_the_results": {"notes": ["The remaining notes are on the crystal's structure and ground state.", "Its volume ends 5% smaller and its cell's a ends 7% shorter than in the measured structure from which it began."]}, "run_times": {"this_property": ["HSE06 single point (148 atoms, 4 k-points, spin-polarised): 2.2 min on 32 vCPUs (AMD EPYC)."]}}